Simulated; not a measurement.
{"formula": "CsBiCuF6", "space_group": "P1", "property": "relaxed structure and formation energy", "method": {"name": "r²SCAN", "program": "dft", "known_error": "On oxides and halides in our tests, it missed measured formation enthalpies by 0.07 eV per atom and volumes by 1% on average. Its competing phases and elements may have used any of our builds. Put on one zero, their energies agreed within 0.13 meV per atom in nine of ten, but about one magnetic run in fifty ended in another state."}, "notes": ["The values with spin–orbit coupling rest on a further run, with no atom moved and the spins started along c. All the others leave it out. In our tests on four compounds of Pb, formation energies lay 0.12 eV per atom below measured enthalpies on average without the coupling, and 0.03 below with it.", "The hull is built from a list of measured and predicted phases of these elements, in the same method. Most of those were relaxed by a learned potential and then loosely by DFT, which in a few left the potential's cell as it was.", "In our tests the cohesive energies of 22 transition metals missed by 0.4 eV per atom on average, and a compound carries its elements' errors in proportion.", "Without spin–orbit coupling, which lowers free atoms of Tl, Pb, Bi and Po, the cohesive energy is too high.", "A label such as F1 counts that element's sites, in the structure's order.", "The formation energy is relative to bcc Cs, rhombohedral Bi, fcc Cu and F₂ molecules.", "Our list of phases has no other structure of this formula, so none was compared.", "r²SCAN can choose the wrong magnetic order, or give one to a crystal that really has none."], "caution": "Some of these results are doubtful; see the notes after them.", "values": {"formation_energy_eV_per_atom": -2.412, "energy_above_hull_meV_per_atom": 64, "cohesive_energy_eV_per_atom": 3.76, "band_gap_eV": 1.91, "gap_is_direct": false, "least_direct_gap_eV": 1.94, "density_g_per_cm3": 4.91, "volume_Å3_per_atom": 19.51, "magnetic_order": "ferromagnetic", "kind_of_order_is_decided_in_this_method": false, "net_moment_μB_per_formula_unit": 1.0, "formation_energy_with_spin_orbit_eV_per_atom": -2.351, "band_gap_with_spin_orbit_eV": 1.89, "dimensions_of_bonding": 3, "is_polar": true, "nearest_neighbours_Å": {"Cu–F": 1.88, "Bi–F": 2.11, "Cs–F": 2.92}, "neighbours": {"Cs": "8 F at 2.92 to 3.43 Å [2 more F at 3.88 to 3.90 Å]", "Bi": "6 F at 2.11 to 2.44 Å", "Cu": "6 F (4 at 1.88 to 1.93 and 2 at 2.33 to 2.52 Å)", "F1, F5 and F6": "1 Cu at 1.88 to 1.93 Å, 1 Bi at 2.20 to 2.44 Å (Cu–F–Bi 98 to 110°) and 1 Cs at 2.92 to 3.22 Å", "F2": "1 Cu at 1.92 Å, 1 Bi at 2.36 Å (Cu–F–Bi 100°) and 2 Cs at 3.09 and 3.43 Å", "F3": "1 Bi at 2.17 Å, 1 Cu at 2.33 Å (Bi–F–Cu 97°) and 1 Cs at 3.03 Å", "F4": "1 Bi at 2.11 Å, 1 Cu at 2.52 Å (Bi–F–Cu 98°) and 2 Cs at 2.98 and 3.23 Å"}, "shortest_distances_of_other_pairs_Å": {"Bi–Cu": 3.29, "Cs–Cu": 3.96}, "lowest_mixture_of_other_formulas": [{"formula": "CsBi3F10", "space_group": "Fm-3m", "share_of_atoms": 0.518, "formation_energy_eV_per_atom": -2.697, "structure_is_from": "Alexandria"}, {"formula": "CsCu2F5", "space_group": "P2_1/c", "share_of_atoms": 0.296, "formation_energy_eV_per_atom": -2.166}, {"formula": "CsCuF3", "space_group": "I4/mcm", "share_of_atoms": 0.185, "formation_energy_eV_per_atom": -2.352, "structure_is_by_analogy": true}], "energy_above_that_mixture_meV_per_atom": 64}, "structure": {"cell": {"a": 5.459, "b": 5.782, "c": 6.037, "alpha": 89.7, "beta": 88.34, "gamma": 67.25}, "sites": [["Cs", "1a", 0, 0, 0], ["Bi", "1a", 0.6805, 0.6542, 0.4933], ["Cu", "1a", 0.3169, 0.3007, 0.4381], ["F", "1a", 0.0328, 0.2546, 0.5879], ["F", "1a", 0.0504, 0.5137, 0.2445], ["F", "1a", 0.3026, 0.66, 0.6207], ["F", "1a", 0.5108, 0.8926, 0.2258], ["F", "1a", 0.5648, 0.0693, 0.6289], ["F", "1a", 0.5884, 0.3859, 0.2883]], "relaxed_in": "r²SCAN", "before_relaxation": {"source": "a calculated one from the Alexandria database", "space_group": "P1", "cell": {"a": 5.662, "b": 6.025, "c": 6.162, "alpha": 88.74, "beta": 88.48, "gamma": 63.8}, "sites": [["Cs", "1a", 0, 0, 0], ["Bi", "1a", 0.687, 0.6621, 0.4938], ["Cu", "1a", 0.3419, 0.3159, 0.4604], ["F", "1a", 0.0616, 0.2962, 0.6285], ["F", "1a", 0.0682, 0.5355, 0.2677], ["F", "1a", 0.3359, 0.6579, 0.6515], ["F", "1a", 0.4949, 0.9105, 0.2294], ["F", "1a", 0.604, 0.0546, 0.6319], ["F", "1a", 0.6112, 0.3838, 0.3048]]}}, "notes_on_the_results": {"notes": ["DFT reaches this structure both by itself and after a learned potential has taken the relaxation's first steps. No distortion of lower symmetry was looked for, except any that an order of spins or orbitals brings, so the crystal may be unstable against one.", "Another state ties with parallel spins, which are shown by convention.", "The lowest orders that were compared lie within 1 meV per magnetic atom of each other, so in this method the crystal would order only below about 10 K, if at all, unless other pairs of spins couple more strongly.", "The crystal's relaxation moved far from the starting structure.", "Through its 6 F, Bi shares edges with 3 Cu. Through its 6 F, Cu shares edges with 3 Bi. That count leaves out Cs.", "The magnetic order is undecided, since the lowest states are too close to rank with confidence.", "The gap depends on the order: in r²SCAN and on the same k-points, another state, with opposed spins and no net moment, has a gap that is 0.09 eV wider.", "The band gap is indirect, from Γ to the zone-boundary point k = (0.5, 0, 0.5). Both edges of the gap belong to the minority spin. The least direct gap within one spin lies at the zone-boundary point k = (0.5, 0, 0.5). Here k is in the reciprocal axes of the conventional cell.", "Without a U, the gap in r²SCAN of a compound with moments on an open d shell can be several times too narrow."]}, "run_times": {"relaxation_and_ground_state": ["The learned potential PET-MAD, first guess at the structure, which DFT may not use (9 atoms): 10 s on 4 vCPUs (Intel Xeon).", "r²SCAN single point, 7 runs (9 atoms): from 13 s (48 k-points, light settings) to 33 s (48 k-points, spin-polarised) on 4 vCPUs (Intel Xeon), summing to 2.5 min.", "r²SCAN single point, 9 runs (spin-polarised): from 4 s (18 atoms, 24 k-points, light settings) to 43 s (18 atoms, 108 k-points) on 16 vCPUs, summing to 2.2 min.", "r²SCAN relaxation, 2 runs (9 atoms, spin-polarised): 9 s (60 k-points, 8 steps) and 24 s (48 k-points, 7 steps) on 16 vCPUs.", "r²SCAN single point with band energies, 2 runs (9 atoms, 216 k-points, spin-polarised): 38 s (bands at 14 k-points) and 47 s (bands at 205 k-points) on 16 vCPUs (Intel Xeon).", "r²SCAN single point with band energies (9 atoms, 48 k-points, bands at 20 k-points, spin-polarised): 33 s on 4 vCPUs (Intel Xeon).", "r²SCAN+SOC single point with band energies (9 atoms, 48 k-points, bands at 20 k-points): 27 s on 16 vCPUs (Intel Xeon).", "Together these used 87 vCPU-minutes."]}}